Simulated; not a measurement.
{"material": "Cr(110) on MgWO₄(010) (wolframite structure)", "family": "metal films on oxides and halides", "design": {"metal": "Cr(110)", "substrate": "MgWO4(010)"}, "interface": "Cr(110) on MgWO₄(010) (wolframite structure)", "metal_structure": "bcc", "model": "A clean film on a clean face, at 0 K. It is strained to a common cell with at least six of its atoms to a layer, and never to a smaller one or a multiple of that, even where the two lattices match, so it usually meets the face at many different sites. The work of adhesion is the work to part them, or twice the metal's surface energy if that is less. The contact angle follows from it by the Young–Dupré equation.", "method": "r²SCAN+rVV10 with PAW at 450 eV, in our DFT code. The learned potential PET-MAD searched for the face's reconstruction and the film's placing, and DFT relaxed the lowest that it found, with the ceramic's lower half held and the film's outer layers rigid. There is no dipole correction. Each material's crystal and surface energy, and an insulator's band edges, were calculated once beforehand, and aren't among this design's timed runs.", "check_against_measurements": {"summary": "The work of adhesion was compared with published wetting, mostly read at second hand (Harding 1970, Ogino 1973, Li 1992, Gladkikh 2015, and others). Nearly all is of liquid drops, whose works were divided by 0.78, the median ratio of the liquids' measured tensions to the calculated surface energies. On 46 pairs, changes were 0.73 J/m² off, against 0.84 for predicting none, but changes of substrate alone were no better than predicting none, and Fe, Co and Ni on silica came out about 1 J/m² too low. So the least change is supported only for a change of metal. A single contact angle, fitted to all pairs, does better, at 0.60. Pairs that reacted in the laboratory were left out, though some are allowed here, such as Ti on MgO. The angle was not scored, and the height and the barrier are unchecked. Three pairs that were found later, on Y₂O₃ and BaTiO₃, were missed by 0.4 to 0.6 J/m², and leave those figures nearly as they are. Only 16 of the listed crystals were compared, so the rest are unchecked, as are films of Sb, Bi and compounds.", "properties": {"work of adhesion": {"bar": "missed, with an error in a change of 0.73 J/m² where at most 0.45 was allowed, and 73% of signs right where 80% were needed", "least_change_taken_as_resolved": "0.8 J/m²"}}, "failed": {"a work of adhesion's change between two substrates": "an error in a change of 0.68 J/m², against a bar of 0.45 and 0.60 for predicting no change"}}, "known_limit": "The work to part is the strained film's, while the metal's surface energy is the unstrained one. The contact angle, the cap on the work of adhesion and any interface energy therefore mix the two, and may be biased where the strain changes the film's area by over 5%, as it does in this cell. The size of that bias wasn't calculated.", "warnings": ["A barrier below about 1 eV may be no barrier at all, since r²SCAN's Fermi level stops near its own conduction edge, which lies up to 0.8 eV below HSE06's.", "This method makes chromium far too magnetic, with 2.4 to 2.8 μB inside test films and a lattice constant of 2.945 Å in our DFT code, and 2.7 μB and 2.950 Å for the crystal in VASP, against a measured 0.62 μB and 2.884 Å (as quoted by Harris-Lee et al. 2021, arXiv:2103.02532). Held nonmagnetic, in cells of other strains, its surface energy was a quarter higher, and its work to part about 0.1 J/m² higher on three oxides and 1.0 higher on one nitride. So its values needn't be real chromium's.", "The pair was screened for reactions by a potential with no spin, which can miss this metal's.", "There is no Hubbard U, and no spin unless the metal is a magnet, so electrons that pass to the oxide's cations are poorly described."], "work_of_adhesion_J_per_m2": 1.35, "work_to_part_J_per_m2": 1.35, "work_to_part_before_sides_relax_J_per_m2": 3.09, "work_to_part_by_PET_MAD_J_per_m2": 1.43, "given_back_as_sides_relax_J_per_m2": {"film": 0.09, "ceramic": 1.64}, "contact_angle_degrees": 125, "metal_surface_energy_J_per_m2": 3.13, "ceramic_surface_energy_mean_of_both_faces_J_per_m2": 0.84, "first_layer_above_highest_ceramic_atom_angstrom": 1.5, "first_layer_to_nearest_ceramic_atom": {"Cr–O": {"least_angstrom": 1.99, "mean_angstrom": 2.09, "film_atoms": 12, "film_atoms_near_the_least": 12, "near_means_within_angstrom": 0.35}, "Cr–Mg": {"least_angstrom": 2.6, "mean_angstrom": 3.2, "film_atoms": 12, "film_atoms_near_the_least": 4, "near_means_within_angstrom": 0.35}, "Cr–W": {"least_angstrom": 2.67, "mean_angstrom": 3.49, "film_atoms": 12, "film_atoms_near_the_least": 3, "near_means_within_angstrom": 0.35}}, "in_the_top_angstrom_of_a_cell_of_the_bare_face": "2 O and 1 Mg", "area_angstrom2": 68.8, "film_principal_strains": [-0.0277, -0.039], "angle_as_laid_between_film_shortest_in_plane_bond_and_face_shortest_repeat_degrees": 19.4, "k_mesh": [5, 2, 1], "electron_barrier_with_HSE06_edges_eV": 0.64, "ceramic_HSE06_gap_on_its_mesh_eV": 4.88, "barrier_range_over_the_middle_atoms_eV": 0.69, "barrier_definition": "The bulk's HSE06 conduction edge, lined up on the electrostatic potential at the slab's middle atoms, less the slab's r²SCAN+rVV10 Fermi level. The range is the span of those atoms' line-ups. That span is between single sites of a thin, relaxed slab, and isn't the mean's error. In 173 test designs the innermost atoms alone moved the mean by at most about 0.25 eV.", "bulk_HSE06_and_r2SCAN_edges_seconds_on_16_CPUs": 31, "crystals": ["MgWO₄ is indexed in P2/c, with a = 4.668 Å, b = 5.663 Å, c = 4.911 Å, β = 90.5°, as DFT relaxed it. It started from the Crystallography Open Database's entry 9013903, which PET-MAD relaxed first."], "structure_relaxed_by_PET_MAD": {"cell_angstrom": [[-4.911, 0.0, 0.0], [0.115, -14.005, 0.0], [0.0, 0.0, 28.647]], "elements": ["O", "O", "O", "O", "O", "O", "Mg", "Mg", "Mg", "W", "W", "W", "O", "O", "O", "O", "O", "O", "O", "O", "O", "O", "O", "O", "W", "W", "W", "Mg", "Mg", "Mg", "O", "O", "O", "O", "O", "O", "O", "O", "O", "O", "O", "O", "Mg", "Mg", "Mg", "W", "W", "W", "O", "O", "O", "O", "O", "O", "O", "O", "O", "O", "O", "O", "W", "W", "W", "Mg", "Mg", "Mg", "O", "O", "O", "O", "O", "O", "Cr", "Cr", "Cr", "Cr", "Cr", "Cr", "Cr", "Cr", "Cr", "Cr", "Cr", "Cr", "Cr", "Cr", "Cr", "Cr", "Cr", "Cr", "Cr", "Cr", "Cr", "Cr", "Cr", "Cr", "Cr", "Cr", "Cr", "Cr", "Cr", "Cr", "Cr", "Cr", "Cr", "Cr", "Cr", "Cr", "Cr", "Cr", "Cr", "Cr", "Cr", "Cr", "Cr", "Cr", "Cr", "Cr", "Cr", "Cr"], "positions_angstrom": [[-2.027, -8.118, 5.506], [-2.065, -3.45, 5.506], [-1.988, -12.786, 5.506], [-0.29, -5.864, 5.5], [-0.328, -1.196, 5.5], [-0.251, -10.532, 5.5], [-3.593, -9.325, 6.029], [-3.632, -4.656, 6.029], [-3.555, -13.993, 6.029], [-1.159, -6.986, 6.571], [-1.197, -2.318, 6.571], [-1.121, -11.654, 6.571], [-4.56, -8.025, 7.076], [-4.599, -3.357, 7.076], [-4.522, -12.694, 7.076], [-2.674, -5.964, 7.076], [-2.712, -1.295, 7.076], [-2.636, -10.632, 7.076], [-0.244, -5.981, 8.261], [-0.282, -1.312, 8.261], [-0.205, -10.649, 8.261], [-2.093, -8.019, 8.265], [-2.131, -3.351, 8.265], [-2.054, -12.688, 8.265], [-3.622, -7.005, 8.715], [-3.661, -2.337, 8.715], [-3.584, -11.674, 8.715], [-1.151, -9.337, 9.537], [-1.189, -4.668, 9.537], [-1.228, 0.0, 9.537], [-2.893, -5.802, 9.818], [-2.931, -1.134, 9.818], [-2.855, -10.47, 9.818], [-4.358, -8.203, 9.818], [-4.396, -3.535, 9.818], [-4.32, -12.871, 9.818], [-1.941, -8.195, 11.147], [-1.938, -3.525, 11.269], [-1.878, -12.888, 11.172], [-0.428, -5.79, 11.171], [-0.475, -1.148, 11.277], [-0.364, -10.485, 11.148], [-3.608, -9.34, 11.404], [-3.66, -4.611, 11.478], [-3.663, -0.069, 11.488], [-1.22, -6.982, 12.227], [-1.2, -2.345, 12.402], [-1.09, -11.696, 12.229], [-4.63, -8.105, 12.746], [-4.602, -3.408, 12.92], [-4.507, -12.753, 12.797], [-2.713, -5.93, 12.788], [-2.705, -1.267, 12.939], [-2.583, -10.569, 12.748], [-0.265, -6.043, 13.821], [-0.247, -1.376, 14.0], [-0.16, -10.692, 13.836], [-2.138, -7.978, 13.844], [-2.155, -3.319, 13.987], [-2.041, -12.629, 13.827], [-3.722, -7.098, 14.341], [-3.647, -2.335, 14.646], [-3.495, -11.573, 14.345], [-1.147, -9.335, 14.645], [-1.307, -4.787, 14.739], [-1.098, 0.11, 14.711], [-2.804, -5.919, 15.625], [-2.62, -0.894, 15.675], [-2.649, -10.311, 15.491], [-4.536, -8.377, 15.489], [-4.69, -3.764, 15.675], [-4.415, -12.758, 15.621], [-4.867, -2.354, 17.096], [-6.585, -0.059, 17.279], [-8.094, -4.476, 16.966], [-4.955, -9.279, 17.19], [-6.506, -6.785, 17.092], [-8.09, -11.673, 16.86], [-7.357, -2.305, 17.089], [-4.136, -0.181, 16.971], [-5.637, -4.602, 17.282], [-7.162, -9.388, 17.192], [-4.047, -6.994, 16.862], [-5.601, -11.869, 17.096], [-6.514, -3.507, 19.09], [-8.207, -1.192, 19.097], [-4.815, -5.809, 19.048], [-6.492, -10.536, 19.044], [-8.089, -8.162, 19.017], [-4.794, -12.807, 19.028], [-5.718, -1.151, 19.088], [-7.304, -12.852, 19.046], [-4.023, -3.465, 19.094], [-5.631, -8.125, 19.044], [-7.328, -5.855, 19.029], [-4.031, -10.499, 19.018], [-4.89, -2.333, 21.064], [-6.546, 0.001, 21.064], [-8.144, -4.667, 21.064], [-4.832, -9.335, 21.064], [-6.488, -7.001, 21.064], [-8.087, -11.669, 21.064], [-7.345, -2.333, 21.064], [-4.09, 0.001, 21.064], [-5.689, -4.667, 21.064], [-7.288, -9.335, 21.064], [-4.033, -7.001, 21.064], [-5.632, -11.669, 21.064], [-6.517, -3.5, 23.147], [-8.173, -1.166, 23.147], [-4.861, -5.834, 23.147], [-6.46, -10.502, 23.147], [-8.116, -8.168, 23.147], [-4.804, -12.836, 23.147], [-5.718, -1.166, 23.147], [-7.259, -12.836, 23.147], [-4.062, -3.5, 23.147], [-5.66, -8.168, 23.147], [-7.316, -5.834, 23.147], [-4.004, -10.502, 23.147]]}, "structure_relaxed_by_DFT": {"cell_angstrom": [[-4.911, 0.0, 0.0], [0.115, -14.005, 0.0], [0.0, 0.0, 28.647]], "elements": ["O", "O", "O", "O", "O", "O", "Mg", "Mg", "Mg", "W", "W", "W", "O", "O", "O", "O", "O", "O", "O", "O", "O", "O", "O", "O", "W", "W", "W", "Mg", "Mg", "Mg", "O", "O", "O", "O", "O", "O", "O", "O", "O", "O", "O", "O", "Mg", "Mg", "Mg", "W", "W", "W", "O", "O", "O", "O", "O", "O", "O", "O", "O", "O", "O", "O", "W", "W", "W", "Mg", "Mg", "Mg", "O", "O", "O", "O", "O", "O", "Cr", "Cr", "Cr", "Cr", "Cr", "Cr", "Cr", "Cr", "Cr", "Cr", "Cr", "Cr", "Cr", "Cr", "Cr", "Cr", "Cr", "Cr", "Cr", "Cr", "Cr", "Cr", "Cr", "Cr", "Cr", "Cr", "Cr", "Cr", "Cr", "Cr", "Cr", "Cr", "Cr", "Cr", "Cr", "Cr", "Cr", "Cr", "Cr", "Cr", "Cr", "Cr", "Cr", "Cr", "Cr", "Cr", "Cr", "Cr"], "positions_angstrom": [[-2.027, -8.118, 5.506], [-2.065, -3.45, 5.506], [-1.988, -12.786, 5.506], [-0.29, -5.864, 5.5], [-0.328, -1.196, 5.5], [-0.251, -10.532, 5.5], [-3.593, -9.325, 6.029], [-3.632, -4.656, 6.029], [-3.555, -13.993, 6.029], [-1.159, -6.986, 6.571], [-1.197, -2.318, 6.571], [-1.121, -11.654, 6.571], [-4.56, -8.025, 7.076], [-4.599, -3.357, 7.076], [-4.522, -12.694, 7.076], [-2.674, -5.964, 7.076], [-2.712, -1.295, 7.076], [-2.636, -10.632, 7.076], [-0.244, -5.981, 8.261], [-0.282, -1.312, 8.261], [-0.205, -10.649, 8.261], [-2.093, -8.019, 8.265], [-2.131, -3.351, 8.265], [-2.054, -12.688, 8.265], [-3.622, -7.005, 8.715], [-3.661, -2.337, 8.715], [-3.584, -11.674, 8.715], [-1.151, -9.337, 9.537], [-1.189, -4.668, 9.537], [-1.228, 0.0, 9.537], [-2.893, -5.802, 9.818], [-2.931, -1.134, 9.818], [-2.855, -10.47, 9.818], [-4.358, -8.203, 9.818], [-4.396, -3.535, 9.818], [-4.32, -12.871, 9.818], [-1.928, -8.205, 11.114], [-1.952, -3.497, 11.264], [-1.888, -12.919, 11.186], [-0.424, -5.781, 11.146], [-0.431, -1.174, 11.307], [-0.369, -10.509, 11.123], [-3.614, -9.332, 11.384], [-3.653, -4.624, 11.508], [-3.646, -0.085, 11.575], [-1.19, -6.996, 12.209], [-1.154, -2.384, 12.424], [-1.142, -11.671, 12.234], [-4.585, -8.082, 12.66], [-4.62, -3.456, 12.903], [-4.597, -12.783, 12.859], [-2.697, -5.968, 12.745], [-2.613, -1.27, 12.998], [-2.667, -10.612, 12.643], [-0.282, -6.079, 13.855], [-0.137, -1.409, 14.112], [-0.239, -10.59, 13.806], [-2.103, -8.063, 13.811], [-2.182, -3.416, 14.008], [-2.07, -12.568, 13.916], [-3.673, -7.137, 14.247], [-3.512, -2.3, 14.719], [-3.577, -11.505, 14.271], [-1.164, -9.317, 14.893], [-1.287, -4.833, 14.876], [-0.957, 0.194, 14.702], [-2.949, -6.047, 15.76], [-2.398, -0.972, 15.613], [-2.783, -10.372, 15.614], [-4.508, -8.184, 15.636], [-4.759, -3.652, 15.792], [-4.388, -12.506, 15.78], [-4.996, -2.194, 17.294], [-6.734, 0.1, 17.363], [-8.234, -4.449, 17.096], [-5.011, -9.13, 17.36], [-6.636, -6.721, 17.287], [-8.213, -11.508, 17.26], [-7.533, -2.108, 17.227], [-4.335, 0.154, 17.325], [-5.786, -4.438, 17.416], [-7.375, -9.213, 17.327], [-4.187, -6.854, 17.231], [-5.749, -11.581, 17.3], [-6.667, -3.324, 19.386], [-8.341, -1.008, 19.412], [-4.982, -5.661, 19.379], [-6.604, -10.344, 19.395], [-8.251, -7.99, 19.385], [-4.95, -12.677, 19.401], [-5.88, -1.018, 19.407], [-7.413, -12.674, 19.393], [-4.178, -3.32, 19.402], [-5.8, -7.986, 19.392], [-7.46, -5.654, 19.378], [-4.144, -10.342, 19.39], [-5.034, -2.166, 21.506], [-6.69, 0.168, 21.506], [-8.288, -4.5, 21.506], [-4.976, -9.168, 21.506], [-6.632, -6.834, 21.506], [-8.231, -11.502, 21.506], [-7.489, -2.166, 21.506], [-4.234, 0.168, 21.506], [-5.833, -4.5, 21.506], [-7.432, -9.168, 21.506], [-4.177, -6.834, 21.506], [-5.776, -11.502, 21.506], [-6.661, -3.333, 23.588], [-8.317, -0.999, 23.588], [-5.005, -5.667, 23.588], [-6.604, -10.335, 23.588], [-8.26, -8.001, 23.588], [-4.948, -12.67, 23.588], [-5.862, -0.999, 23.589], [-7.403, -12.67, 23.589], [-4.206, -3.333, 23.589], [-5.804, -8.001, 23.589], [-7.46, -5.667, 23.589], [-4.148, -10.335, 23.589]]}, "notes_on_the_results": {"warnings": ["The ceramic's top, from which the height is taken, is at its highest O, and 0.28 Å above the bare face's. Of the atoms in its outer 1 Å, 6 of 6 O have risen by 0.11 to 0.28 Å, 1 of 1 W has risen by 0.28 Å and 2 of 3 Mg have sunk by 0.10 to 0.28 Å. The rest have kept their heights within 0.1 Å."]}, "run_times": ["search of a film's placings with PET-MAD (120 atoms): 107 s on 16 vCPUs (AMD EPYC).", "r²SCAN+rVV10 relaxation of a slab in our DFT code (120 atoms): 3,240 s on 60 vCPUs (Intel Xeon).", "r²SCAN+rVV10 relaxation of a slab in our DFT code, 4 runs (48 to 72 atoms): 90 to 429 s each on 16 vCPUs (AMD EPYC, Intel Xeon).", "r²SCAN+rVV10 levels of a slab in our DFT code (120 atoms): 99 s on 60 vCPUs (Intel Xeon)."]}